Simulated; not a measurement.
{"material": "amorphous Ge₂₉Sb₉S₆₂", "family": "chalcogenide glasses", "design": {"Ge": 29, "As": 0, "Sb": 9, "Si": 0, "Ga": 0, "chalcogens": {"S": 100}}, "nominal_atomic_percent": {"Ge": 29, "Sb": 9, "S": 62.0}, "method": "A learned potential (a NEP fitted to r²SCAN-D3) cooled 16 melts of about 400 atoms from 1400 K at 0.5 K/ps in LAMMPS. The melts were cooled under 0.1 GPa, which was then released. The densities and neighbours are the potential's, at 300 K, over the 16 that stayed amorphous. The mean coordination counts an atom's neighbours, which lie within 1.18 times the sum of the covalent radii. The neighbours are counted in the same way. The rest are means over small cells, which the potential quenched faster. r²SCAN-D3 in the DFT code relaxed the atoms without spin, in a cell whose volume the potential had set, and HSE06 was run on the result. A gap lies between a cell's highest filled and lowest empty levels at Γ. The gap without tail states leaves about four orbitals per hundred atoms out of each band. The formation energy is from the elements' crystals, with no correction. The quench is many orders of magnitude faster than any real melt's, and the glass has no hydrogen or pores, so a deposited film may be denser or lighter. This composition may crystallise or unmix when it is really melted. In tests r²SCAN-D3 lowered the potential's resting cells by 20 to 75 meV/atom, so the potential's structures are approximate.", "check_against_measurements": {"summary": "This method's density was compared with 44 bulk chalcogenide glasses. It was 5% low on average and 12% low at worst, and a change between any two was off by 4.4% (root mean square). Between like glasses of one series it did no better than keeping the volume of an atom constant. The error follows the composition, for a reason that is unchecked. Ge–As–Se glasses with at most 25% Ge and at least 60% Se were 6 to 10% too light and GeS₂ 12%, while selenides with 33 to 40% Ge were within 2%, glasses with Ga within about 3%, and tellurides 0 to 5% too light. The number density is the same quantity over the known mean mass, so it has the same errors. No deposited film was compared, and nor was any gap, formation energy or coordination number.", "properties": {"density": {"bar": "met", "least_change_taken_as_resolved": "13%"}, "number density": {"bar": "met", "least_change_taken_as_resolved": "13%"}}}, "density_g_per_cm3": {"mean": 3.082, "standard_error": 0.014}, "atoms_per_nm3": {"mean": 35.763, "standard_error": 0.162}, "mean_coordination": {"mean": 2.667, "standard_error": 0.004}, "formation_energy_ev_per_atom": {"mean": -0.26, "standard_error": 0.006}, "r2scan_gap_ev": {"mean": 1.194, "standard_error": 0.202}, "r2scan_gap_without_tail_states_ev": {"mean": 2.203, "standard_error": 0.072}, "hse06_gap_ev": {"mean": 1.597, "standard_error": 0.252}, "hse06_gap_without_tail_states_ev": {"mean": 2.764, "standard_error": 0.082}, "each_glass_density_g_per_cm3": [3.084, 3.019, 3.172, 3.019, 3.126, 3.007, 3.092, 3.179, 3.036, 3.058, 3.031, 3.134, 3.12, 3.027, 3.098, 3.11], "neighbours": {"Ge": {"Ge": {"number": 0.131, "distance_angstrom": 2.542}, "Sb": {"number": 0.043, "distance_angstrom": 2.763}, "S": {"number": 3.635, "distance_angstrom": 2.264}}, "Sb": {"Ge": {"number": 0.137, "distance_angstrom": 2.763}, "Sb": {"number": 0.125, "distance_angstrom": 2.973}, "S": {"number": 2.691, "distance_angstrom": 2.516}}, "S": {"Ge": {"number": 1.7, "distance_angstrom": 2.264}, "Sb": {"number": 0.391, "distance_angstrom": 2.516}, "S": {"number": 0.001, "distance_angstrom": 2.026}}}, "small_cells": {"asked": 6, "relaxed": 6, "with_hse06": 6, "whose_relaxation_ended_early": 0, "with_crystalline_order": 0}, "run_times": ["a learned potential's quench at 0.5 K/ps in LAMMPS, 4 melts to a run, 4 runs (400 atoms): 6,860 to 7,978 s each on 4 vCPUs (AMD EPYC).", "a learned potential's quench of 6 small cells in LAMMPS (81 atoms): 274 s on 4 vCPUs (AMD EPYC).", "r²SCAN-D3 relaxation, 6 runs (78 to 81 atoms): 73 to 185 s each on 16 vCPUs (AMD EPYC, Intel Xeon).", "r²SCAN-D3 single point, 6 runs (78 to 81 atoms): 6 to 14 s each on 16 vCPUs (AMD EPYC, Intel Xeon).", "HSE06 single point, 6 runs (78 to 81 atoms): 16 to 42 s each on 16 vCPUs (AMD EPYC, Intel Xeon)."]}